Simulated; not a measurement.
{"formula": "PbTiO3", "space_group": "P4mm", "property": "point defect", "of": {"defect": "Tl on Pb's site"}, "method": {"name": "DD-RSH-CAM supercell at one k-point, with the atoms relaxed from where r²SCAN left them after a search in PBEsol, and corrected for its size, with r²SCAN's changes of energy in a larger supercell of 125 atoms", "program": "VASP 6.6.1, with our DFT code for the band gap and the permittivities, and pydefect 0.10.1 for the correction", "known_error": "Four deep acceptors' levels were 0.4 to 1.2 eV deeper than measured; those tests had no larger supercell and no relaxation in the hybrid."}, "notes": ["Charges from +1 to −1 were calculated, in a supercell of 60 atoms whose images lie 9.7 Å apart. There, at one mean-value k-point, away from Γ, VASP relaxed eight defect structures with PBEsol, and then, with r²SCAN, the best at each charge that the defect held. A relaxation stops, often at its first step in the second functional, once it is predicted to gain under 4 meV more in the first or 8 meV in the second, and that gain is counted. One that runs out of steps may have up to 50 meV left. The size correction (after Kumagai and Oba) uses a static permittivity of 17 to 52 by axis.", "VASP then relaxed the perfect cell and four of the defect's structures in DD-RSH-CAM, on the same lattice. The perfect cell's atoms moved by up to 0.04 Å, which gained 0.24 eV, and the defect's structures were given the same moves beforehand. The valence-band top is the perfect cell's highest level, moved by r²SCAN's step from its k-point to the true top. The gap of 3.85 eV is DD-RSH-CAM's by our DFT code on r²SCAN's structure, plus the 0.08 eV by which relaxing widened it at the cell's k-point. These values leave out spin–orbit coupling, which narrows the ground state's gap by 0.02 eV. DD-RSH-CAM's share of exact exchange falls from 100% at short range to 17% at long range, which is the inverse of the crystal's electronic permittivity, and is half way between at 0.3 Å. Where a band edge is made of d levels whose shell isn't full, DD-RSH-CAM's gap can be far too wide: by 1 to 3 eV in the monoxides from MnO to NiO (Liu et al., 2020, J. Phys.: Condens. Matter 32, 015502). In our tests it is 0.7 eV too wide in TiO₂, whose shell is empty, and in LiCoO₂, whose cobalt has no moment, it is 6.5 eV where HSE06 gives 4.2.", "Spin–orbit coupling is left out, and could move a level in the 6p shell of Tl by half an eV or more, though hardly one in its 6s shell.", "Only the nearest neighbours are listed, so longer bonds may be left out.", "The remaining notes are on the crystal's structure and ground state.", "The gap in r²SCAN is typically 20 to 30% too narrow, by our tests."], "caution": "Some of these results are doubtful; see the notes after them.", "structure": {"cell": {"a": 3.842, "c": 4.486}, "sites": [["Pb", "1a", 0, 0, 0], ["Ti", "1b", 0.5, 0.5, 0.4515], ["O", "1b", 0.5, 0.5, 0.8397], ["O", "2c", 0.5, 0, 0.3486]], "relaxed_in": "r²SCAN", "starting_structure": "a measured one from the Crystallography Open Database"}, "values": {"host_band_gap_eV": 3.85, "stable_charges": [1, -1], "transition_levels": [{"charges": "+1/-1", "above_valence_band_eV": 1.02, "below_conduction_band_eV": 2.83}]}, "ground_state": {"method": "r²SCAN", "program": "our DFT code", "energy_above_hull_meV_per_atom": 0, "magnetic_order": "none"}, "notes_on_the_results": {"notes": ["With r²SCAN, VASP also relaxed the states that are stable or nearly so in a larger supercell, of 125 atoms whose images lie 12.4 Å apart, and corrected them likewise. That changed their energies by −0.07 eV at +1, 0.00 eV at 0 and −0.01 eV at −1. DD-RSH-CAM wasn't run in that cell, and its energies at those charges are given the same changes.", "As the Fermi level rises through the gap, the defect's charge goes from +1 to −1. (+1/−1) lies 1.02 eV above the valence-band top and 2.83 eV below the conduction-band bottom. It takes more than one electron at once (negative U), and there the charge 0 lies 0.24 eV higher.", "Counting from the valence-band top, the study from r²SCAN's energies, in HSE06's gap of 3.1 eV, has (+1/−1) at 0.67 eV. That puts (+1/−1) 2.39 eV below HSE06's conduction-band bottom.", "At a charge of −1, it has 12 O at 2.74 to 3.30 Å, where Pb had 8 O at 2.45 to 2.84 Å, and lies 0.3 Å off the site. At a charge of +1, it has 8 O at 2.34 to 2.52 Å, where Pb had 8 O at 2.45 to 2.84 Å.", "The defect's own relaxation in DD-RSH-CAM gained 0.03 eV at +1, 0.03 eV at 0 and 0.01 eV at −1.", "The following capture's numbers are only for information, and aren't settled, since one of its two states isn't counted as stable. At a charge of 0 the defect can capture an electron from the conduction-band bottom, which frees 3.07 eV. The atoms then move, by 5.2 amu^½ Å in mass-weighted distance, and give 1.19 eV to phonons, so the emission peaks at 1.89 eV. Of that relaxation, 0.32 eV is the correction for the cell's size, mostly for the ions' polarisation beyond it. The motion and its forces are only those within the cell. By the forces that set off that motion, the phonons' mean energy is 46 meV, and so the Huang–Rhys factor is 26. That makes the band 0.55 eV wide at half its height in the cold, and 0.65 eV at 300 K. The two states' parabolas cross 0.75 eV up, which is the classical barrier to capture without light. Any error in DD-RSH-CAM's gap passes into these energies. This capture is at the level (0/−1), 0.77 eV above the valence-band top and 3.07 eV below the conduction-band bottom. That isn't among the levels above, since the state at a charge of 0 misses being stable by 0.24 eV where it comes nearest. In that state, with one unpaired electron and 47% of the atoms' spin on one Tl, it has 8 O at 2.44 to 2.78 Å, where Pb had 8 O at 2.45 to 2.84 Å.", "The remaining notes are on the crystal's structure and ground state.", "Its cell's c ends 8% longer than in the measured structure from which it began, which is beyond the usual error."]}, "run_times": {"this_property": ["Our DFT code, r²SCAN DFPT permittivity and Born charges with their ground state (5 atoms, 150 k-points, further k-points of its own for the field's response): 5 s on 4 vCPUs (AMD EPYC).", "Our DFT code, RPA@r²SCAN dielectric matrix at one q-point with its ground state (5 atoms, 8 k-points, 594 empty bands, 150 eV screening cutoff): 3 s on 4 vCPUs (AMD EPYC).", "Our DFT code, DD-RSH-CAM single point (5 atoms, 180 k-points): 11 s on 16 vCPUs (AMD EPYC).", "Our DFT code, DD-RSH-CAM's screened stand-in single point with band energies (5 atoms, 180 k-points, bands at 2 k-points): 15 s on 16 vCPUs (AMD EPYC).", "Our DFT code, r²SCAN single point, 2 runs (5 atoms): 3 s (150 k-points) and 5 s (588 k-points) on 4 vCPUs (AMD EPYC).", "Our DFT code, HSE06 single point with band energies (5 atoms, 180 k-points, bands at 2 k-points): 19 s on 16 vCPUs (AMD EPYC).", "Our DFT code, r²SCAN single point with band energies (5 atoms, 256 k-points, bands at 4 k-points): 7 s on 4 vCPUs (Intel Xeon).", "Our DFT code, r²SCAN DFPT Γ-point phonons, permittivity and Born charges with their ground state (5 atoms, 150 k-points, further k-points of its own for the field's response): 19 s on 4 vCPUs (Intel Xeon 6975P-C).", "pydefect, finite-size charge corrections, 20 runs: 2 to 3 s each on 4 vCPUs, summing to 41 s.", "Its runs, timed or not, include those on the perfect crystal, and the semilocal search for the defect's structures."]}}